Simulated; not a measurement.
{"reaction": "AlCl2(NHMe) → AlHCl2 + HN=CH2", "what": "β-Hydride elimination from NHMe in dichloro(methylamido)aluminium, in the gas", "ligands": {"NHMe": "methylamido"}, "about": "Each species is calculated as one uncharged molecule in vacuum, in its lowest form found, whatever its form in a real solid, liquid or vapour. Molecules are chosen to fill series, and some have never been made.", "series": ["β-Hydride elimination from NHMe in MCl2(NHMe), in the gas", "β-Hydride elimination from X in AlCl2X, in the gas", "β-Hydride elimination from NHMe in Al(NHMe)Z2, in the gas"], "method": {"program": "The DFT code, in Gaussian basis sets, with all electrons and scalar relativity (X2C).", "structures": "Shapes, conformers and spins were searched with the learned potential OrbMol-v2. The lowest few of each spin were then relaxed in PBE0-D3(BJ), which also gave the harmonic vibrations. That used x2c-TZVPPall on C and H, and the energies' basis on other atoms.", "energies": "Single points on those structures, each with a search for lower electronic states, in x2c-TZVPPall (quadruple zeta from K on) with added diffuse functions, and with no counterpoise correction. Open shells are unrestricted, and so is a singlet where that lowers it. Each species has the spin that is lowest in ωB97M-V, which is the main method. ωB97M(2) is a double hybrid.", "CCSD(T)": "On restricted Hartree–Fock orbitals, in x2c-TZVPPall, plus MP2's change on going to x2c-QZVPPall with added diffuse functions. Hf to Hg instead have cc-pwCVTZ-PP and cc-pwCVQZ-PP, with core potentials. The valence is correlated, with any shells just under it, and the rest is frozen. It isn't extrapolated to a complete basis.", "thermal_terms": "An ideal gas at 1 bar, of rigid rotors with PBE0-D3(BJ)'s unscaled harmonic vibrations. The entropy of modes under about 100 cm⁻¹ is damped by Grimme's formula. Only one conformer counts, so entropies and free energies of floppy molecules are rough. All the methods share these terms, and the spin–orbit shift.", "charges_and_bond_orders": "Intrinsic charges and spin populations come from the DFT code's own form of intrinsic atomic orbitals, and bond orders are Wiberg–Mayer indices in similar orbitals.", "spin_orbit_coupling": "Only degenerate radicals' first-order lowering is counted, from their PBE0 orbitals, or for a free atom from the DFT code's built-in PBE atom."}, "check_against_measurements": "This kind of step is unchecked, as the check had no such case. On 16 measured enthalpies of reductive elimination (of H2, CH4, SiH4 or a halogen, mostly from groups 13 and 14), ωB97M-V is off by a mean of 11 kJ/mol (3.7%), and passes the marks that were set beforehand.", "check_of_the_search": "Of 139 random reactions that were searched again, with 2.5 times the effort and other random starts, 0 of 263 species and 2 of 32 saddles came out over 4 kJ/mol lower. The largest fall in a barrier was 41 kJ/mol (13%). The reaction enthalpies moved by a mean of 0.1 kJ/mol (0.04%). That leaves out 1 whose repeat hadn't ended.", "products_less_reactants": {"enthalpy_at_298_K_kJ_per_mol": {"ωB97M-V": 197.6, "PBE0-D3(BJ)": 208.8, "r²SCAN-D4": 206.6, "ωB97M(2)": 197.8, "CCSD(T)": 194.9}, "agreement": "The 5 values agree on its sign. They span 14 kJ/mol, or 7% of ωB97M-V's.", "its_parts_kJ_per_mol": {"ωB97M-V electronic energy": 216.7, "spin–orbit shift": 0.0, "PBE0-D3(BJ) zero-point energy": -21.2, "heating to 298 K": 2.1}, "PBE0-D3(BJ)_entropy_at_298_K_J_per_mol_K": 155, "ωB97M-V_Gibbs_energy_at_1_bar_kJ_per_mol": {"298 K": 151, "500 K": 119, "700 K": 88}, "D3(BJ)_dispersion's_part_of_PBE0's_value_kJ_per_mol": 7.5}, "barrier": {"path": "One step, in the reactant's spin, in which a hydrogen moves from the ligand's β carbon to the centre, through a four-membered ring. No other mechanism was searched, and one may be faster.", "search": "It's the lowest found in 16 tries with the learned potential OrbMol-v2, refined in PBE0-D3(BJ). It was followed downhill to both sides in PBE0-D3(BJ) too.", "check_against_measurements": "This reaction counts as unchecked, as the check had too few cases like it. A check on 9 measured activation energies (of β-hydride elimination from alkyls of B, Al and Ga, and of the decay of SiH4, Si2H6 and GeH4) missed its marks, as only 5 gave a saddle in PBE0. With ωB97M-V added for such saddles, 9 of the same cases give one, and ωB97M-V is off by a mean of 10 kJ/mol (6.3%), and most on Si2H6, whose saddle lies under its products. Its changes between like molecules are 83% off, and too few are clear for a verdict.", "notes": ["In enthalpy the saddle lies below the separate products, so parting those takes more than this barrier."], "from_the_separate_reactants_to_the_saddle_without_tunnelling": {"enthalpy_at_298_K_kJ_per_mol": {"ωB97M-V": 168.2, "PBE0-D3(BJ)": 162.6, "r²SCAN-D4": 153.1, "ωB97M(2)": 172.0, "CCSD(T)": 171.1}, "agreement": "The 5 values agree on its sign. They span 19 kJ/mol, or 11% of ωB97M-V's.", "its_parts_kJ_per_mol": {"ωB97M-V electronic energy": 183.2, "spin–orbit shift": 0.0, "PBE0-D3(BJ) zero-point energy": -12.7, "heating to 298 K": -2.2}, "PBE0-D3(BJ)_entropy_at_298_K_J_per_mol_K": -11, "ωB97M-V_Gibbs_energy_at_1_bar_kJ_per_mol": {"298 K": 172, "500 K": 174, "700 K": 176}, "D3(BJ)_dispersion's_part_of_PBE0's_value_kJ_per_mol": -1.8}, "saddle_in_PBE0-D3(BJ)": {"imaginary_wavenumber_cm⁻¹": 470, "breaking": [{"bond": "C–H", "length_Å": 1.854, "order": 0.23}, {"bond": "Al–N", "length_Å": 1.941, "order": 0.44}], "forming": [{"bond": "Al–H", "length_Å": 1.671, "order": 0.53}], "moving_hydrogen's_intrinsic_charge_e": -0.22, "centre's_intrinsic_charge_e": 0.98, "atoms_Å": "Al 0.000 0.000 0.000; Cl 0.345 1.670 1.228; Cl -0.998 -1.708 0.687; C 1.055 -0.275 -1.992; N 1.708 -0.360 -0.850; H 1.297 0.446 -2.771; H 0.448 -1.121 -2.301; H -0.567 0.475 -1.498; H 2.358 0.406 -0.715"}}, "rates": {"method": "Transition-state theory for this one path, with no tunnelling or recrossing. It's capped where the step or its reverse would outrun the collisions of hard spheres 5 Å across. It's the forward rate alone, in the high-pressure limit, so a small molecule at a reactor's pressure can be far slower, and a surface far faster. The rates aren't checked against measurements, and an error of 10 kJ/mol changes one 8-fold at 300 °C. The methods share their entropies, whose error can be tenfold too, and isn't in the spread.", "200 °C": {"log10_of_the_rate_per_s": {"ωB97M-V": -6.2, "PBE0-D3(BJ)": -5.5, "r²SCAN-D4": -4.7, "ωB97M(2)": -6.6, "CCSD(T)": -6.5}, "spread_across_methods_in_powers_of_ten": 1.8, "in_ωB97M-V": {"set_by": "the saddle", "ΔH_kJ_per_mol": 167, "log10_of_the_prefactor_of_exp(−ΔH/RT)_per_s": 12.3}}, "300 °C": {"log10_of_the_rate_per_s": {"ωB97M-V": -2.8, "PBE0-D3(BJ)": -2.3, "r²SCAN-D4": -1.5, "ωB97M(2)": -3.2, "CCSD(T)": -3.1}, "spread_across_methods_in_powers_of_ten": 1.7, "in_ωB97M-V": {"set_by": "the saddle", "ΔH_kJ_per_mol": 167, "log10_of_the_prefactor_of_exp(−ΔH/RT)_per_s": 12.4}}, "400 °C": {"log10_of_the_rate_per_s": {"ωB97M-V": -0.5, "PBE0-D3(BJ)": 0.0, "r²SCAN-D4": 0.7, "ωB97M(2)": -0.8, "CCSD(T)": -0.7}, "spread_across_methods_in_powers_of_ten": 1.5, "in_ωB97M-V": {"set_by": "the saddle", "ΔH_kJ_per_mol": 167, "log10_of_the_prefactor_of_exp(−ΔH/RT)_per_s": 12.5}}}, "species": [{"species": "AlCl2(NHMe)", "name": "dichloro(methylamido)aluminium", "formula": "CH4AlCl2N", "spin": "singlet", "starts_relaxed": {"by the learned potential": 24, "by DFT, until clearly higher": 1}, "in_PBE0-D3(BJ)": {"bonds_to_the_centre": [{"ligand": "Cl", "count": 2, "distances_Å": {"Al–Cl": 2.082}, "bond_order": 0.94, "relaxed_force_constant_N_per_m": 268, "ligand's_intrinsic_charge_e": -0.37}, {"ligand": "NHMe", "count": 1, "distances_Å": {"Al–N": 1.747}, "bond_order": 0.93, "relaxed_force_constant_N_per_m": 428, "ligand's_intrinsic_charge_e": -0.37}], "angles_degrees": {"Cl–Al–Cl": [120], "Cl–Al–N": [120]}, "centre's_charge_e": {"intrinsic": 1.1, "Bader": 2.41}, "dipole_moment_D": 2.34, "highest_filled_level_eV": -7.31, "orbital_gap_eV": 6.4, "zero_point_energy_kJ_per_mol": 152.3, "entropy_at_298_K_J_per_mol_K": 361, "strongest_harmonic_infrared_bands_[cm⁻¹,km/mol]": [[512, 78], [614, 186], [780, 99], [1158, 111], [3022, 79]], "atoms_Å": "Al 0.000 0.000 0.000; Cl 0.482 1.061 1.725; Cl -1.432 -1.511 0.062; C 0.609 -0.229 -2.806; N 0.800 0.381 -1.505; H 1.531 -0.679 -3.186; H -0.137 -1.023 -2.738; H 0.252 0.491 -3.549; H 1.488 1.118 -1.518"}}, {"species": "AlHCl2", "name": "dichlorohydridoaluminium", "formula": "HAlCl2", "spin": "singlet", "starts_relaxed": {"by the learned potential": 16, "by DFT, until clearly higher": 3}, "in_PBE0-D3(BJ)": {"bonds_to_the_centre": [{"ligand": "H", "count": 1, "distances_Å": {"Al–H": 1.561}, "bond_order": 0.88, "relaxed_force_constant_N_per_m": 231, "ligand's_intrinsic_charge_e": -0.23}, {"ligand": "Cl", "count": 2, "distances_Å": {"Al–Cl": 2.081}, "bond_order": 0.97, "relaxed_force_constant_N_per_m": 269, "ligand's_intrinsic_charge_e": -0.36}], "angles_degrees": {"Cl–Al–Cl": [118], "Cl–Al–H": [121]}, "centre's_charge_e": {"intrinsic": 0.96, "Bader": 2.33}, "dipole_moment_D": 1.05, "highest_filled_level_eV": -9.34, "orbital_gap_eV": 7.85, "zero_point_energy_kJ_per_mol": 25.9, "entropy_at_298_K_J_per_mol_K": 289, "strongest_harmonic_infrared_bands_[cm⁻¹,km/mol]": [[450, 102], [481, 42], [583, 36], [655, 290], [2009, 100]], "atoms_Å": "Al 0.000 0.000 0.000; H 0.319 0.929 -1.214; Cl 1.432 -0.376 1.463; Cl -1.868 -0.896 0.199"}}, {"species": "HN=CH2", "name": "methanimine", "formula": "CH3N", "smiles": "C=N", "spin": "singlet"}], "run_times": ["search over shapes, conformers and spins, with the learned potential OrbMol-v2, 3 runs (4 to 9 atoms): 16 to 40 s each on 4 vCPUs (AMD EPYC).", "PBE0-D3(BJ) relaxations and vibrations, in the DFT code, 3 runs (4 to 9 atoms): 31 to 88 s each on 4 vCPUs (AMD EPYC).", "single points in four functionals, with PBE0's charges and bond orders, in the DFT code, 4 runs (4 to 9 atoms): 21 to 70 s each on 4 vCPUs (AMD EPYC).", "CCSD(T) in a triple-zeta basis, and MP2 in a quadruple-zeta one, in the DFT code, 2 runs (9 atoms): 37 s each on 8 vCPUs (AMD EPYC).", "CCSD(T) in a triple-zeta basis, and MP2 in a quadruple-zeta one, in the DFT code, 2 runs (4 to 5 atoms): 10 to 13 s each on 4 vCPUs (AMD EPYC).", "search for the saddle point, with the learned potential OrbMol-v2 (9 atoms): 126 s on 4 vCPUs (AMD EPYC).", "PBE0-D3(BJ) saddle search and vibrations, in the DFT code (9 atoms): 283 s on 4 vCPUs (AMD EPYC)."]}